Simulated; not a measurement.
{"material": "amorphous SiO₂/largely crystalline HfO₂ with an oxide layer of 75% Gd and 25% Mg", "family": "dipole layers between amorphous silica and largely crystalline hafnia", "design": {"dopant": "Gd", "codopant": "Mg", "share": 25}, "added_cations_1e14_per_cm2": {"Gd": 5.44, "Mg": 1.81}, "method": "Learned potentials made this structure. NEP89 quenched the two films, and PET-MAD relaxed them, and then, with every mass set to 25 u, melted the middle of the stack at 5000 K, held it at 3200 K for 4.5 ps, cooled it to 1400 K in 9 ps and then to 100 K, and relaxed it. r²SCAN in VASP at 420 eV (PAW, Γ point, dipole correction) then relaxed it for up to 12 steps, towards 0.12 eV/Å. Atoms tagged 0 stayed where the potentials put them, and those tagged 2 moved as one body. A threshold shift is the vacuum step of a blank, which is the same stack with a layer of HfO₂, less this stack's. The learned potential is poor for open 4f shells, so it melted Y in place of Gd, and only the DFT relaxation tells the two apart. There Gd is trivalent, with its 4f electrons held in the core, so their levels are left out of the gap. Our DFT code has no PAW file of Eu, Gd or Yb with 4f in the core, so VASP calculated these cells. The undoped ones are our DFT code's.", "check_against_measurements": "This method missed its check: for six elements, differences between mean shifts were 0.32 V off, where 0.25 was allowed and predicting no change gives 0.44. That supports a large change's direction, and not its size. The other quantities are unchecked. Measured with Gd alone, in other stacks: about −0.35 V from a cap of unknown dose, though +0.11 V without the gate's silicon overlayer (Caraveo-Frescas et al., Applied Physics Letters, 2012).", "limits": "There is no silicon channel, gate metal or fixed charge, and the layer was put at the interface by hand. The potentials have no explicit long-range electrostatics. PET-MAD's energies favour large dipoles more than r²SCAN's do, so it probably exaggerates differences between layers. The slab's free faces can set its gap. The melt's height is fixed by an assumed volume for each oxide, which the added thickness mostly repeats.", "note": "This is one small glass. Its step scatters from glass to glass by 0.6 to 1.2 V, depending on the layer, so only the mean of many is a prediction. A state's shares are of its weight inside VASP's PAW spheres, and another division would give other shares.", "zero_of_the_shifts": "The blank only adds HfO₂ to HfO₂, which should shift nothing, yet its vacuum step lies 0.26 ± 0.05 V from that of the stack with no layer, for an unknown cause. So the zero of these shifts is unsure by about that much, and those from the blank were mostly more negative than the measured ones.", "threshold_shift_of_all_cells_V": {"mean": -0.456, "standard_error": 0.075, "cells": 126, "mean_from_the_stack_with_no_layer": -0.186}, "r2SCAN": {"vacuum_step_hafnia_less_silica_eV": -2.623, "slab_gap_eV": 3.107, "highest_filled_state_shares": {"Si": 0.01, "O": 0.98, "Hf": 0.0, "Mg": 0.0, "Gd": 0.0}, "lowest_empty_state_shares": {"Si": 0.0, "O": 0.14, "Hf": 0.86, "Mg": 0.0, "Gd": 0.01}, "threshold_shift_V": 1.661, "largest_force_left_eV_per_angstrom": 0.572, "dopants": {"Gd": {"effective_coordination_number": 5.05, "oxygen_bond_angstrom": 2.265, "share_of_its_oxygens_on_Si": 0.38, "share_of_its_oxygens_on_Hf": 0.58}, "Mg": {"effective_coordination_number": 4.33, "oxygen_bond_angstrom": 2.016, "share_of_its_oxygens_on_Si": 0.6, "share_of_its_oxygens_on_Hf": 0.4}}, "Si_O_Si_bridges": 42, "oxygens_on_one_Si": 12, "O_O_bonds": 0}, "structure_from_the_learned_potentials": {"cell_angstrom": [10.5, 10.5, 29.0], "elements": "Si O Si O O Si Si O Si O O O O Si O Si O O O O Si O Si O O Si Si Si O O O O Si O O Si O O O Si O O O Si O Si O O O O O O O Si Si O O O O O O O Si Si Si O Si O O Si O O Hf Hf Hf Hf Hf O O O Hf Hf O Hf Hf O O O O O O Hf O O O O O O Hf Hf O Hf O O O O O O Hf O O O Hf O Hf O Hf Hf O O O O O Hf O Hf O O O O O Hf Hf O Hf Hf O O O O O O O O O O Mg Gd Gd Gd O O O Mg O O Gd O Gd O O Gd O", "tags": "1111001010010000000001011110000101010010101000101011001100011111111100112221222221112211211212121111121211121212221211212212121212211221211121221111111111111111111", "positions_angstrom": [[6.93, 4.772, 9.197], [7.643, 3.886, 14.863], [2.611, 1.87, 10.543], [2.419, 1.185, 11.947], [0.617, 8.298, 5.845], [5.634, 7.336, 8.525], [9.164, 3.818, 14.274], [6.863, 6.361, 8.975], [9.068, 8.013, 13.376], [8.092, 10.269, 7.921], [0.619, 5.64, 5.98], [4.898, 7.934, 9.828], [3.835, 1.949, 5.355], [0.667, 4.243, 6.811], [4.625, 6.351, 7.699], [8.202, 0.136, 6.327], [4.425, 3.103, 7.596], [7.179, 9.641, 5.515], [0.771, 4.534, 8.409], [8.822, 2.155, 8.555], [4.677, 1.736, 8.434], [5.4, 4.335, 9.792], [8.435, 2.931, 7.188], [2.577, 9.268, 9.908], [6.733, 5.173, 12.418], [3.865, 4.644, 10.354], [9.423, 10.464, 11.41], [1.352, 7.004, 6.441], [7.817, 1.752, 6.204], [5.42, 7.312, 5.353], [9.778, 3.491, 6.488], [8.343, 8.221, 14.87], [3.579, 0.453, 5.998], [9.679, 2.295, 14.488], [2.006, 3.444, 6.378], [3.858, 8.735, 10.8], [9.753, 10.49, 5.846], [1.272, 7.04, 8.074], [4.03, 5.159, 11.913], [5.799, 8.831, 5.919], [4.616, 9.851, 11.642], [2.869, 7.014, 5.892], [4.088, 1.662, 9.912], [7.788, 0.97, 8.97], [6.238, 1.427, 8.758], [0.658, 9.84, 6.342], [8.116, 4.706, 10.335], [2.009, 0.063, 5.788], [0.665, 5.892, 10.619], [0.725, 9.852, 7.952], [8.897, 9.416, 12.556], [10.108, 1.185, 12.204], [3.978, 0.544, 7.576], [3.627, 3.347, 6.2], [3.372, 6.365, 12.839], [0.018, 9.737, 10.458], [5.976, 8.555, 7.512], [4.214, 4.76, 5.601], [7.401, 4.099, 7.711], [1.883, 5.903, 13.337], [8.174, 0.49, 10.478], [1.536, 1.225, 9.509], [8.196, 5.313, 11.876], [1.377, 5.837, 9.216], [0.461, 1.775, 13.487], [0.116, 7.906, 13.938], [1.246, 10.107, 9.464], [8.703, 6.814, 12.342], [4.566, 9.791, 5.437], [4.319, 6.324, 6.097], [2.659, 3.512, 10.612], [3.013, 5.68, 9.473], [6.695, 4.41, 22.115], [9.282, 2.656, 23.214], [4.032, 9.659, 23.206], [2.216, 4.494, 18.161], [9.285, 9.656, 23.211], [8.136, 0.91, 23.639], [5.286, 6.157, 21.63], [2.564, 6.158, 21.826], [1.448, 4.41, 22.117], [5.64, 6.317, 18.935], [3.946, 0.9, 19.714], [10.199, 2.752, 19.484], [9.282, 6.155, 23.213], [5.326, 4.412, 23.59], [9.108, 8.049, 19.134], [1.323, 4.216, 20.008], [0.076, 7.911, 23.58], [6.216, 7.94, 19.942], [3.715, 8.876, 18.604], [1.449, 7.91, 22.11], [1.113, 2.647, 17.962], [8.134, 4.41, 23.641], [1.177, 9.818, 17.938], [0.075, 4.405, 23.587], [9.169, 4.458, 19.671], [1.148, 0.894, 20.03], [1.988, 7.782, 17.95], [4.55, 9.221, 16.542], [6.511, 0.931, 19.948], [6.698, 7.904, 22.111], [5.108, 10.331, 15.069], [2.562, 2.661, 21.83], [8.954, 10.05, 17.192], [3.657, 2.96, 18.222], [5.582, 7.404, 17.01], [0.037, 2.652, 21.631], [2.371, 1.093, 18.421], [7.816, 6.155, 21.82], [8.84, 2.568, 17.838], [5.283, 2.667, 21.63], [6.699, 0.909, 22.112], [2.561, 9.66, 21.818], [10.338, 9.657, 19.495], [5.325, 0.911, 23.578], [7.829, 0.886, 18.179], [5.192, 9.728, 19.58], [8.136, 7.902, 23.639], [6.264, 9.853, 17.807], [7.811, 2.661, 21.825], [2.885, 7.913, 23.637], [3.052, 7.944, 16.177], [4.032, 2.661, 23.216], [1.132, 7.979, 19.945], [1.446, 0.909, 22.112], [9.278, 4.329, 12.688], [2.885, 0.908, 23.637], [0.806, 6.03, 18.259], [0.034, 9.66, 21.626], [5.326, 7.91, 23.583], [0.913, 6.258, 15.091], [5.216, 2.556, 19.489], [2.885, 4.412, 23.647], [4.034, 6.16, 23.216], [9.941, 6.259, 19.645], [5.284, 9.655, 21.623], [3.611, 6.041, 18.467], [9.157, 0.828, 19.688], [6.012, 4.414, 19.67], [0.041, 6.154, 21.633], [2.276, 5.22, 16.242], [0.076, 0.904, 23.585], [7.808, 9.656, 21.829], [6.254, 2.22, 17.706], [4.638, 2.418, 14.0], [0.932, 4.592, 12.009], [5.533, 4.398, 13.863], [7.437, 4.122, 17.052], [3.882, 0.464, 13.253], [3.441, 0.486, 16.876], [5.327, 4.4, 16.187], [3.279, 7.698, 11.956], [4.152, 6.112, 16.107], [1.196, 3.148, 13.212], [0.491, 7.736, 16.493], [4.698, 2.134, 16.082], [4.325, 6.296, 14.147], [10.487, 9.626, 15.515], [1.17, 0.571, 14.374], [9.944, 4.979, 15.161], [7.784, 8.077, 17.032], [7.498, 6.08, 18.028]]}, "structure_after_r2SCAN": {"cell_angstrom": [10.5, 10.5, 29.0], "elements": "Si O Si O O Si Si O Si O O O O Si O Si O O O O Si O Si O O Si Si Si O O O O Si O O Si O O O Si O O O Si O Si O O O O O O O Si Si O O O O O O O Si Si Si O Si O O Si O O Hf Hf Hf Hf Hf O O O Hf Hf O Hf Hf O O O O O O Hf O O O O O O Hf Hf O Hf O O O O O O Hf O O O Hf O Hf O Hf Hf O O O O O Hf O Hf O O O O O Hf Hf O Hf Hf O O O O O O O O O O Mg Gd Gd Gd O O O Mg O O Gd O Gd O O Gd O", "tags": "1111001010010000000001011110000101010010101000101011001100011111111100112221222221112211211212121111121211121212221211212212121212211221211121221111111111111111111", "positions_angstrom": [[6.908, 4.769, 9.159], [7.477, 4.389, 14.83], [2.66, 1.896, 10.659], [2.754, 1.137, 12.063], [0.617, 8.298, 5.845], [5.634, 7.336, 8.525], [8.979, 4.183, 14.205], [6.863, 6.361, 8.975], [8.85, 8.13, 13.151], [8.092, 10.269, 7.921], [0.619, 5.64, 5.98], [4.767, 7.718, 9.796], [3.835, 1.949, 5.355], [0.667, 4.243, 6.811], [4.625, 6.351, 7.699], [8.202, 0.136, 6.327], [4.425, 3.103, 7.596], [7.179, 9.641, 5.515], [0.771, 4.534, 8.409], [8.822, 2.155, 8.555], [4.677, 1.736, 8.434], [5.394, 4.341, 9.81], [8.435, 2.931, 7.188], [2.578, 9.341, 9.832], [6.721, 5.435, 12.206], [3.863, 4.696, 10.348], [9.412, 10.616, 11.398], [1.352, 7.004, 6.441], [7.817, 1.752, 6.204], [5.42, 7.312, 5.353], [9.778, 3.491, 6.488], [7.982, 8.194, 14.566], [3.579, 0.453, 5.998], [9.317, 2.609, 14.346], [2.006, 3.444, 6.378], [3.905, 8.802, 10.617], [9.753, 10.49, 5.846], [1.272, 7.04, 8.074], [4.005, 5.415, 11.83], [5.799, 8.831, 5.919], [5.014, 9.858, 11.037], [2.869, 7.014, 5.892], [4.108, 1.756, 9.928], [7.788, 0.97, 8.97], [6.238, 1.427, 8.758], [0.658, 9.84, 6.342], [8.144, 4.68, 10.238], [2.009, 0.063, 5.788], [0.662, 5.925, 10.607], [0.725, 9.852, 7.952], [8.767, 9.654, 12.563], [10.094, 1.35, 12.172], [3.978, 0.544, 7.576], [3.627, 3.347, 6.2], [3.322, 6.63, 12.727], [-0.003, 9.837, 10.48], [5.976, 8.555, 7.512], [4.214, 4.76, 5.601], [7.401, 4.099, 7.711], [1.845, 6.122, 13.192], [8.125, 0.579, 10.504], [1.542, 1.279, 9.648], [8.194, 5.498, 11.665], [1.357, 5.838, 9.194], [0.19, 1.982, 13.591], [-0.122, 8.049, 13.752], [1.228, 10.167, 9.459], [8.632, 7.061, 11.963], [4.566, 9.791, 5.437], [4.319, 6.324, 6.097], [2.699, 3.547, 10.792], [2.978, 5.602, 9.388], [5.961, 4.416, 21.658], [8.549, 2.663, 22.757], [3.298, 9.665, 22.75], [1.549, 4.499, 17.838], [8.551, 9.662, 22.754], [7.402, 0.916, 23.182], [4.552, 6.164, 21.174], [1.83, 6.165, 21.37], [0.715, 4.416, 21.661], [4.989, 6.33, 18.645], [3.295, 0.906, 19.277], [9.602, 2.659, 19.037], [8.548, 6.162, 22.756], [4.592, 4.418, 23.133], [8.456, 8.103, 18.866], [0.622, 4.118, 19.624], [-0.658, 7.918, 23.123], [5.548, 7.98, 19.563], [3.105, 8.882, 18.18], [0.715, 7.916, 21.653], [0.526, 2.66, 17.516], [7.4, 4.416, 23.185], [0.62, 9.905, 17.518], [-0.659, 4.411, 23.131], [8.437, 4.302, 19.115], [0.495, 0.947, 19.565], [1.43, 7.739, 17.747], [3.936, 9.211, 16.094], [5.836, 0.934, 19.539], [5.964, 7.911, 21.655], [4.742, 10.165, 14.641], [1.828, 2.668, 21.373], [8.418, 9.99, 17.049], [3.029, 3.031, 17.862], [4.996, 7.376, 16.82], [-0.697, 2.658, 21.175], [1.761, 1.083, 17.949], [7.082, 6.162, 21.363], [8.302, 2.383, 17.37], [4.549, 2.674, 21.174], [5.965, 0.916, 21.655], [1.828, 9.666, 21.362], [9.68, 9.69, 19.018], [4.591, 0.917, 23.122], [7.172, 0.847, 17.849], [4.548, 9.752, 19.132], [7.402, 7.908, 23.182], [5.665, 9.846, 17.392], [7.077, 2.667, 21.368], [2.151, 7.919, 23.18], [2.433, 7.866, 15.798], [3.298, 2.667, 22.76], [0.545, 8.133, 19.536], [0.712, 0.915, 21.656], [9.221, 4.61, 12.62], [2.151, 0.914, 23.181], [0.147, 6.01, 18.062], [-0.7, 9.667, 21.169], [4.592, 7.916, 23.126], [0.767, 6.568, 14.862], [4.549, 2.555, 19.072], [2.151, 4.419, 23.19], [3.3, 6.166, 22.759], [9.037, 6.182, 19.175], [4.551, 9.661, 21.167], [2.96, 6.075, 18.272], [8.476, 0.826, 19.368], [5.416, 4.394, 19.292], [-0.693, 6.161, 21.176], [1.898, 5.225, 16.011], [-0.658, 0.911, 23.129], [7.074, 9.663, 21.373], [5.624, 2.212, 17.337], [4.92, 2.627, 13.743], [0.999, 4.642, 11.996], [5.522, 4.729, 13.712], [6.991, 4.144, 17.012], [4.741, 0.645, 12.662], [3.042, 0.502, 16.523], [4.912, 4.521, 16.074], [3.317, 8.023, 11.947], [3.696, 6.113, 15.895], [1.125, 3.225, 13.284], [-0.036, 7.755, 16.36], [4.04, 2.396, 15.69], [4.243, 6.58, 14.063], [10.018, 9.723, 15.375], [0.678, 0.816, 14.597], [9.862, 5.248, 15.037], [7.229, 8.051, 16.704], [7.086, 6.172, 17.961]]}, "run_times": ["melt and quench of 2 cells with the learned potential PET-MAD, 64 runs (163 atoms): 2,871 to 4,697 s each on 4 vCPUs (AMD EPYC).", "r²SCAN relaxation in VASP, 126 runs (163 atoms): 988 to 4,144 s each on 16 vCPUs (AMD EPYC, Intel Xeon).", "HSE06 single point in VASP, 4 runs (163 atoms): 1,244 to 1,640 s each on 16 vCPUs (AMD EPYC, Intel Xeon)."]}